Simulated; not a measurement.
{"formula": "ScMgTi", "space_group": "P4/nmm", "property": "magnetic ground state among collinear orders", "method": {"name": "r²SCAN", "program": "dft", "known_error": "On metals with no moment on V to Ni or in an f shell in our tests, it told rightly whether a magnet has a net moment or is an antiferromagnet in 4 of 7, gave moments to 7 of 18 that have no magnetic order, and made weak magnets' moments several times too large. Its competing phases and elements may have used any of our builds. Put on one zero, their energies agreed within 0.13 meV per atom in nine of ten, but about one magnetic run in fifty ended in another state."}, "notes": ["The moments are spins alone, and a site's is that within a sphere whose radius is about 0.4 of its atom's shortest bond.", "r²SCAN can give a metal moments that are too large, or that the real one lacks, and can choose the wrong order."], "caution": "Some of these results are doubtful; see the notes after them.", "values": {"magnetic_order": "antiferromagnetic", "kind_of_order_is_decided_in_this_method": true, "net_moment_μB_per_formula_unit": 0.0, "site_moments_μB": {"Ti": [0.92, -0.92]}, "list_of_orders": [{"order": "the ground state's order (spins opposed in half of the Ti–Ti pairs at 2.91 Å)", "energy_meV_per_magnetic_atom": -56}, {"order": "no moments", "energy_meV_per_magnetic_atom": 0}]}, "structure": {"origin_choice": 2, "cell": {"a": 3.158, "c": 12.915}, "sites": [["Sc", "2c", 0.25, 0.25, 0.2324], ["Mg", "2c", 0.25, 0.25, 0.5847], ["Ti", "2c", 0.25, 0.25, 0.9275]], "relaxed_in": "r²SCAN", "starting_structure": "a calculated one from the Alexandria database"}, "ground_state": {"method": "r²SCAN", "program": "dft", "energy_above_hull_meV_per_atom": 54}, "notes_on_the_results": {"notes": ["By their coarse meshes of k-points, the list's energies can be several meV off.", "Spins are opposed in half of the Ti–Ti pairs at 2.91 Å and in all at 3.16 Å. The spins form alternating (110) layers, 2.2 Å apart.", "This is the lowest state found from 23 collinear starts. The list's distances and energies, per Ti, are from rougher runs with fewer k-points, on one structure close to the final one. With the two compared states relaxed and with the full k-points, this state lies 52 meV per Ti below parallel spins.", "In its magnetic order, a distortion strains the crystal by up to 0.8%, which is averaged out in the structure that is given."]}}